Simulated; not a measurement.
{"formula": "C6H4N2O4", "space_group": "P2_1/c", "property": "orbital make-up of the electronic states", "method": {"name": "r²SCAN+rVV10, with Löwdin's projections of the states", "program": "our DFT code", "known_error": "In our tests on 61 crystals, our DFT code and VASP agreed within 0.05 eV on a centre and 1 point on a share nine times in ten, but another choice of orbitals often changes a share by 10 to 60% of itself, and typically moves a centre by 0.1 eV, or by 0.3 for an early metal's d and 0.7 for a metal's p."}, "notes": ["Our DFT code projects the states on free atoms' orbitals, made orthogonal by Löwdin's method, and our own script averages over energy, so counts and shares are approximate.", "A shell's centre is the mean energy of the middle 80% of its filled states, over all its element's atoms, and its marks are the means around their 10% and 90% points. Its count includes its share of the bonds, so a formally empty shell has one too.", "What a shell has below the lowest energy that is counted, as in the 2s bands of N, O and F, is left out, so its count can be short.", "Energies are from the valence-band top, and states are counted down to −12 eV. A shell may have gaps between its marks, so its centre is a mean and needn't be a level. Weight in a distant band can pull a mark far out, and the centre too.", "The shares of the highest filled and the lowest empty state are means over any states that are degenerate with them. Those within 0.3 eV can differ, since a flatter band nearby can outweigh that state.", "The rest of the states lies in shells that aren't named, such as most elements' outer s, or in no orbital, as between the atoms.", "The remaining notes are on the crystal's structure and ground state.", "In a crystal of molecules, the gap in r²SCAN+rVV10 was typically 35 to 45% narrower than by G₀W₀ in our tests."], "values": {"filled_shells": {"C 2p": {"electrons_per_atom": 2.8, "centre_eV": -3.98, "lower_mark_eV": -8.9, "upper_mark_eV": -0.3}, "H 1s": {"electrons_per_atom": 0.7, "centre_eV": -5.04, "lower_mark_eV": -9.2, "upper_mark_eV": -2.4}, "O 2p": {"electrons_per_atom": 4.4, "centre_eV": -2.65, "lower_mark_eV": -7.4, "upper_mark_eV": -0.3}, "N 2p": {"electrons_per_atom": 1.9, "centre_eV": -7.02, "lower_mark_eV": -7.9, "upper_mark_eV": -5.5}}, "shares_within_0.3_eV_of_the_valence_band_top_percent": {"C 2p": 51, "O 2p": 47, "the rest": 1}, "shares_within_0.3_eV_of_the_conduction_band_bottom_percent": {"O 2p": 44, "C 2p": 31, "N 2p": 22, "the rest": 3}, "shares_of_the_highest_filled_state_percent": {"C 2p": 83, "O 2p": 16, "the rest": 1}, "shares_of_the_lowest_empty_state_percent": {"O 2p": 43, "C 2p": 34, "N 2p": 21, "the rest": 3}}, "structure": {"cell": {"a": 5.616, "b": 5.323, "c": 11.836, "beta": 115.97}, "sites": [["C", "4e", 0.0237, 0.1928, 0.4314], ["C", "4e", 0.2256, 0.589, 0.1038], ["C", "4e", 0.2499, 0.109, 0.5337], ["H", "4e", 0.3951, 0.6599, 0.1845], ["H", "4e", 0.4388, 0.1989, 0.5583], ["O", "4e", 0.1539, 0.5037, 0.7225], ["O", "4e", 0.2727, 0.0317, 0.8766], ["N", "4e", 0.0496, 0.0994, 0.8564]], "relaxed_in": "r²SCAN+rVV10", "starting_structure": "a measured one from the Crystallography Open Database"}, "ground_state": {"method": "r²SCAN+rVV10", "program": "our DFT code", "energy_above_hull_meV_per_atom": 597, "magnetic_order": "none"}, "run_times": {"this_property": ["Our DFT code, r²SCAN+rVV10 single point with density of states (32 atoms, 75 k-points, 660-point k-mesh for the density of states): 64 s on 16 vCPUs (Intel Xeon)."]}}